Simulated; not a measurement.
{"formula": "Ag2SiSe3", "space_group": "Cc", "property": "band gap under pressure", "method": {"name": "r²SCAN+rVV10, from cells of slightly less and more volume with the shape and atoms relaxed, at 0 K", "program": "dft", "known_error": "In our tests of r²SCAN on nine mostly stiff crystals without moments, the gap's dE/d ln V was on average 1.0 eV from the measured one and its dE/dP 7 meV per GPa, though a soft crystal's error per GPa can be many times that."}, "notes": ["The remaining notes are on the crystal's structure and ground state.", "r²SCAN+rVV10 puts Cu's and Ag's filled d levels too high, so such a compound's gap is typically 0.6 to 1.1 eV too narrow, and can close."], "caution": "Some of these results are doubtful; see the notes after them.", "structure": {"cell": {"a": 6.525, "b": 12.855, "c": 6.593, "beta": 91.05}, "sites": [["Ag", "4a", 0.1171, 0.1327, 0.1661], ["Ag", "4a", 0, 0.2659, 0.5], ["Si", "4a", 0.5052, 0.0734, 0.5328], ["Se", "4a", 0.1658, 0.439, 0.3517], ["Se", "4a", 0.1146, 0.2755, 0.8966], ["Se", "4a", 0.1638, 0.0666, 0.5377]], "relaxed_in": "r²SCAN+rVV10", "starting_structure": "a calculated one from the Open Quantum Materials Database"}, "values": {"gap_slope_with_pressure_meV_per_GPa": 9.5, "gap_slope_with_log_volume_eV": -0.35, "least_direct_gap_slope_with_log_volume_eV": -0.83, "hydrostatic_bulk_modulus_GPa": 36.5}, "ground_state": {"method": "r²SCAN+rVV10", "program": "dft", "energy_above_hull_meV_per_atom": 10, "band_gap_eV": 1.47, "magnetic_order": "none"}, "notes_on_the_results": {"notes": ["With 2% less and more volume (steps of 0.02 in ln V), and the shape and atoms relaxed, the pressure changes by +0.79 and −0.68 GPa, which is a bulk modulus of 36.5 GPa. Each 1% of volume changes a by 0.69%, b by 0.09% and c by 0.22%, and the angles too.", "The r²SCAN+rVV10 gap changes by +8 meV when squeezed and by −6 meV when stretched, so dE/d ln V is −0.35 eV and dE/dP is 9.5 meV per GPa.", "The least direct gap changes by +18 meV when squeezed and by −15 meV when stretched, so its dE/d ln V is −0.83 eV and its dE/dP is 22.7 meV per GPa.", "A slope of under 1 eV in the volume is within the method's error, so even its sign is unsure.", "The remaining notes are on the crystal's structure and ground state.", "The crystal's relaxation moved far from the starting structure."]}, "run_times": {"this_property": ["r²SCAN+rVV10 relaxation in a fixed cell, 7 runs (12 atoms, 144 k-points): from 29 s (3 steps) to 61 s (5 steps) on 16 vCPUs (AMD EPYC), summing to 5.5 min.", "r²SCAN+rVV10 single point with band energies, 3 runs (12 atoms, 36 k-points): from 11 s to 16 s (both of those: bands at 64 k-points) on 16 vCPUs (AMD EPYC), summing to 39 s.", "Together these used 98 vCPU-minutes."]}}